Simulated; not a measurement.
{"material": "amorphous SiO₂/largely crystalline HfO₂ with an oxide layer of 75% Li and 25% Ba", "family": "dipole layers between amorphous silica and largely crystalline hafnia", "design": {"dopant": "Li", "codopant": "Ba", "share": 25}, "added_cations_1e14_per_cm2": {"Ba": 1.81, "Li": 5.44}, "method": "Learned potentials made this structure. NEP89 quenched the two films, and PET-MAD relaxed them, and then, with every mass set to 25 u, melted the middle of the stack at 5000 K, held it at 3200 K for 4.5 ps, cooled it to 1400 K in 9 ps and then to 100 K, and relaxed it. r²SCAN at 500 eV (PAW, Γ point, dipole correction) then relaxed it for up to 12 steps, towards 0.12 eV/Å. Atoms tagged 0 stayed where the potentials put them, and those tagged 2 moved as one body. The undoped stacks' and crystalline oxides' values were calculated beforehand in the DFT code, with the same PAW files. A threshold shift is the vacuum step of a blank, which is the same stack with a layer of HfO₂, less this stack's.", "check_against_measurements": "This method missed its check: for six elements, differences between mean shifts were 0.32 V off, where 0.25 was allowed and predicting no change gives 0.44. That supports a large change's direction, and not its size. The other quantities are unchecked. No measured shift was compared for Ba. No measured shift was compared for Li.", "limits": "There is no silicon channel, gate metal or fixed charge, and the layer was put at the interface by hand. The potentials have no explicit long-range electrostatics. PET-MAD's energies favour large dipoles more than r²SCAN's do, so it probably exaggerates differences between layers. The slab's free faces can set its gap. The melt's height is fixed by an assumed volume for each oxide, which the added thickness mostly repeats.", "note": "This is one small glass. Its step scatters from glass to glass by 0.6 to 1.2 V, depending on the layer, so only the mean of many is a prediction. A state's shares are as the DFT code divides it among the atoms, and another division would give other shares.", "zero_of_the_shifts": "The blank only adds HfO₂ to HfO₂, which should shift nothing, yet its vacuum step lies 0.26 ± 0.05 V from that of the stack with no layer, for an unknown cause. So the zero of these shifts is unsure by about that much, and those from the blank were mostly more negative than the measured ones.", "threshold_shift_of_all_cells_V": {"mean": -1.077, "standard_error": 0.077, "cells": 126, "mean_from_the_stack_with_no_layer": -0.805}, "r2SCAN": {"vacuum_step_hafnia_less_silica_eV": -0.604, "slab_gap_eV": 4.115, "highest_filled_state_shares": {"Si": 0.05, "O": 0.94, "Hf": 0.0, "Li": 0.02, "Ba": 0.0}, "lowest_empty_state_shares": {"Si": 0.0, "O": 0.4, "Hf": 0.6, "Li": 0.0, "Ba": 0.0}, "threshold_shift_V": -1.012, "largest_force_left_eV_per_angstrom": 0.062, "dopants": {"Ba": {"effective_coordination_number": 6.14, "oxygen_bond_angstrom": 2.751, "share_of_its_oxygens_on_Si": 0.62, "share_of_its_oxygens_on_Hf": 0.62}, "Li": {"effective_coordination_number": 3.49, "oxygen_bond_angstrom": 1.96, "share_of_its_oxygens_on_Si": 0.55, "share_of_its_oxygens_on_Hf": 0.73}}, "Si_O_Si_bridges": 41, "oxygens_on_one_Si": 14, "O_O_bonds": 0}, "structure_from_the_learned_potentials": {"cell_angstrom": [10.5, 10.5, 28.0], "elements": "Si O Si O O O O O O Si O O O O Si Si O Si O Si O O O O Si O Si Si O O Si O O Si Si Si O O O Si O Si O O O Si Si Si Si O O O O O O O O O O O Si Si O O Si O O Si O O O O Hf O O O O O O O O O O O Hf Hf Hf O Hf O O O O O Hf Hf O O Hf O Hf O O O Hf O O O O Hf Hf O O Hf O O O O Hf Hf O O Hf Hf O O Hf O O Hf O O O Hf Hf O O O Hf O Hf O Hf O O Li Li Li Ba O Li O O Li O Ba Li", "tags": "1110101011001010111000011000011000001001101011011110011011100010000111001111212221121112122211122121222212112221222121112112111221111221122122221111111111111", "positions_angstrom": [[5.541, 5.838, 15.095], [10.335, 0.938, 10.345], [3.055, 2.934, 11.331], [9.895, 1.526, 6.185], [2.478, 4.419, 11.692], [2.95, 8.216, 5.463], [4.72, 4.454, 15.299], [3.954, 6.67, 8.887], [6.885, 5.723, 14.183], [10.342, 0.579, 11.969], [7.539, 0.433, 5.416], [5.524, 9.154, 5.388], [1.066, 6.672, 12.017], [8.316, 4.594, 7.828], [6.436, 9.46, 10.786], [4.426, 3.384, 8.71], [6.146, 8.805, 13.877], [7.179, 4.835, 8.963], [10.371, 4.358, 11.005], [0.412, 2.685, 6.728], [1.203, 8.597, 7.374], [1.874, 0.763, 8.352], [1.94, 2.366, 6.311], [7.34, 6.431, 9.31], [8.343, 7.254, 10.333], [10.326, 4.081, 6.163], [7.068, 9.426, 5.858], [8.041, 10.284, 8.457], [0.317, 2.795, 8.356], [5.292, 8.68, 10.014], [8.799, 4.559, 11.457], [9.375, 7.399, 7.408], [2.1, 6.208, 6.957], [9.219, 7.242, 5.791], [4.06, 9.236, 6.117], [2.875, 1.327, 7.162], [3.311, 1.912, 12.562], [3.12, 4.274, 8.382], [8.546, 5.795, 5.466], [8.213, 4.745, 14.24], [5.978, 0.01, 11.882], [1.636, 7.568, 6.184], [7.517, 8.298, 11.25], [5.764, 4.244, 8.357], [7.796, 4.054, 10.259], [4.669, 8.532, 14.424], [8.265, 1.59, 6.293], [3.954, 8.322, 9.156], [1.242, 5.365, 11.17], [4.393, 3.061, 10.34], [7.47, 10.345, 9.901], [0.289, 7.352, 5.258], [3.415, 0.221, 6.118], [8.732, 6.19, 11.501], [2.622, 8.756, 9.837], [9.588, 9.929, 8.122], [9.596, 5.525, 14.281], [1.934, 2.337, 10.367], [6.21, 1.556, 14.136], [7.849, 1.303, 7.872], [10.303, 8.498, 8.171], [2.657, 5.803, 8.431], [1.407, 5.715, 9.515], [7.112, 9.356, 7.49], [8.732, 4.411, 6.284], [4.313, 8.902, 7.668], [8.168, 8.371, 5.256], [0.947, 1.618, 9.378], [8.919, 0.113, 12.552], [9.736, 7.922, 9.702], [4.19, 2.051, 7.808], [7.878, 3.098, 5.792], [4.182, 10.053, 17.493], [0.964, 9.844, 12.185], [2.261, 8.968, 17.829], [9.238, 6.099, 16.965], [0.874, 4.303, 22.743], [4.453, 0.878, 19.092], [4.375, 4.303, 22.743], [0.874, 9.552, 22.743], [9.626, 1.894, 20.734], [4.643, 8.947, 15.972], [7.91, 3.791, 15.528], [7.875, 9.551, 22.742], [8.143, 10.008, 17.136], [4.152, 4.546, 17.306], [6.069, 7.124, 18.557], [4.376, 9.551, 22.743], [2.714, 7.187, 18.564], [6.126, 9.869, 20.923], [6.123, 1.896, 20.734], [9.626, 9.868, 20.922], [8.018, 0.614, 19.028], [7.588, 8.354, 18.183], [7.123, 0.003, 13.622], [2.624, 8.401, 22.314], [4.372, 7.111, 22.681], [2.703, 3.419, 17.596], [9.626, 3.152, 22.316], [8.343, 9.902, 15.182], [4.376, 5.736, 21.213], [7.877, 4.302, 22.744], [7.878, 7.11, 22.684], [4.376, 1.862, 22.69], [9.499, 7.235, 18.499], [2.625, 4.62, 20.925], [0.943, 10.278, 15.04], [4.552, 8.388, 18.713], [9.626, 4.616, 20.921], [6.126, 3.151, 22.317], [9.626, 8.4, 22.314], [5.858, 3.378, 17.497], [0.875, 7.11, 22.687], [4.377, 0.489, 21.218], [2.619, 7.147, 20.729], [9.995, 8.935, 17.546], [0.876, 1.861, 22.689], [4.526, 6.9, 14.426], [8.053, 4.492, 17.448], [2.13, 0.324, 13.526], [2.627, 1.899, 20.735], [6.027, 6.145, 16.71], [9.632, 2.031, 18.655], [2.625, 3.153, 22.318], [0.832, 0.876, 18.972], [9.644, 0.974, 16.901], [1.022, 10.376, 17.101], [6.126, 4.619, 20.925], [6.126, 7.144, 20.731], [6.253, 1.801, 18.64], [7.774, 5.906, 19.072], [0.844, 6.426, 18.979], [6.214, 0.366, 17.187], [7.876, 0.486, 21.216], [0.875, 5.738, 21.213], [2.798, 0.744, 16.753], [4.413, 5.784, 19.052], [7.875, 1.86, 22.685], [0.877, 0.489, 21.216], [2.902, 6.152, 16.922], [7.878, 5.736, 21.214], [9.628, 7.144, 20.731], [6.125, 8.401, 22.313], [2.626, 9.872, 20.926], [8.266, 3.89, 12.812], [9.812, 0.765, 14.803], [10.339, 4.532, 8.974], [2.641, 1.966, 18.773], [9.785, 7.913, 13.569], [3.477, 9.354, 13.658], [5.19, 1.604, 12.549], [0.519, 1.63, 13.002], [9.911, 3.676, 17.637], [1.752, 8.304, 11.301], [7.871, 3.099, 18.918], [0.959, 4.722, 15.952], [6.033, 2.907, 15.35]]}, "structure_after_r2SCAN": {"cell_angstrom": [10.5, 10.5, 28.0], "elements": "Si O Si O O O O O O Si O O O O Si Si O Si O Si O O O O Si O Si Si O O Si O O Si Si Si O O O Si O Si O O O Si Si Si Si O O O O O O O O O O O Si Si O O Si O O Si O O O O Hf O O O O O O O O O O O Hf Hf Hf O Hf O O O O O Hf Hf O O Hf O Hf O O O Hf O O O O Hf Hf O O Hf O O O O Hf Hf O O Hf Hf O O Hf O O Hf O O O Hf Hf O O O Hf O Hf O Hf O O Li Li Li Ba O Li O O Li O Ba Li", "tags": "1110101011001010111000011000011000001001101011011110011011100010000111001111212221121112122211122121222212112221222121112112111221111221122122221111111111111", "positions_angstrom": [[6.024, 6.074, 15.15], [10.431, 0.904, 10.337], [3.108, 2.978, 11.311], [9.895, 1.526, 6.185], [2.514, 4.453, 11.67], [2.95, 8.216, 5.463], [5.224, 4.683, 15.373], [3.954, 6.67, 8.887], [7.375, 5.946, 14.225], [10.481, 0.524, 11.95], [7.539, 0.433, 5.416], [5.524, 9.154, 5.388], [1.062, 6.683, 11.998], [8.316, 4.594, 7.828], [6.456, 9.496, 10.842], [4.426, 3.384, 8.71], [6.554, 8.963, 13.957], [7.18, 4.821, 8.968], [10.4, 4.354, 10.969], [0.412, 2.685, 6.728], [1.203, 8.597, 7.374], [1.874, 0.763, 8.352], [1.94, 2.366, 6.311], [7.325, 6.419, 9.303], [8.33, 7.25, 10.313], [10.326, 4.081, 6.163], [7.068, 9.426, 5.858], [8.041, 10.284, 8.457], [0.317, 2.795, 8.356], [5.252, 8.781, 10.065], [8.839, 4.558, 11.44], [9.375, 7.399, 7.408], [2.1, 6.208, 6.957], [9.219, 7.242, 5.791], [4.06, 9.236, 6.117], [2.875, 1.327, 7.162], [3.438, 1.979, 12.542], [3.12, 4.274, 8.382], [8.546, 5.795, 5.466], [8.573, 4.784, 14.257], [6.111, 0.068, 11.961], [1.636, 7.568, 6.184], [7.492, 8.27, 11.24], [5.764, 4.244, 8.357], [7.806, 4.046, 10.269], [5.016, 8.716, 14.393], [8.265, 1.59, 6.293], [3.961, 8.33, 9.164], [1.253, 5.377, 11.158], [4.442, 3.096, 10.332], [7.48, 10.333, 9.902], [0.289, 7.352, 5.258], [3.415, 0.221, 6.118], [8.748, 6.184, 11.471], [2.599, 8.736, 9.806], [9.588, 9.929, 8.122], [10.001, 5.465, 14.224], [1.995, 2.363, 10.348], [6.439, 1.763, 14.113], [7.849, 1.303, 7.872], [10.303, 8.498, 8.171], [2.657, 5.803, 8.431], [1.406, 5.725, 9.503], [7.112, 9.356, 7.49], [8.732, 4.411, 6.284], [4.313, 8.902, 7.668], [8.168, 8.371, 5.256], [0.988, 1.642, 9.377], [9.025, 0.068, 12.409], [9.725, 7.922, 9.694], [4.19, 2.051, 7.808], [7.878, 3.098, 5.792], [4.732, 10.341, 17.503], [1.077, 9.782, 12.202], [2.808, 9.247, 17.882], [9.773, 6.38, 16.934], [1.463, 4.6, 22.762], [5.041, 1.144, 19.131], [4.965, 4.6, 22.762], [1.464, 9.849, 22.763], [10.216, 2.191, 20.753], [4.895, 9.307, 15.873], [8.251, 3.922, 15.588], [8.465, 9.848, 22.762], [8.7, 10.286, 17.148], [4.66, 4.814, 17.381], [6.643, 7.39, 18.589], [4.966, 9.849, 22.762], [3.286, 7.479, 18.589], [6.715, 10.166, 20.943], [6.713, 2.193, 20.753], [10.216, 10.166, 20.942], [8.595, 0.892, 19.031], [8.144, 8.622, 18.172], [7.403, 0.218, 13.65], [3.214, 8.698, 22.333], [4.961, 7.409, 22.7], [3.167, 3.76, 17.672], [10.216, 3.449, 22.335], [8.751, 10.233, 15.168], [4.965, 6.034, 21.232], [8.467, 4.599, 22.763], [8.467, 7.407, 22.703], [4.966, 2.159, 22.709], [10.062, 7.5, 18.493], [3.214, 4.918, 20.944], [1.522, 10.586, 15.106], [5.148, 8.667, 18.675], [10.216, 4.913, 20.94], [6.715, 3.448, 22.336], [10.216, 8.698, 22.334], [6.353, 3.657, 17.604], [1.465, 7.407, 22.707], [4.966, 0.787, 21.237], [3.209, 7.444, 20.749], [10.539, 9.196, 17.538], [1.466, 2.158, 22.708], [4.959, 7.083, 14.467], [8.59, 4.75, 17.457], [2.389, 0.316, 13.388], [3.217, 2.196, 20.754], [6.557, 6.436, 16.72], [10.192, 2.313, 18.662], [3.215, 3.45, 22.337], [1.37, 1.151, 19.012], [10.196, 1.236, 16.915], [1.583, 10.656, 17.168], [6.716, 4.916, 20.944], [6.716, 7.442, 20.751], [6.813, 2.061, 18.668], [8.366, 6.175, 19.076], [1.41, 6.721, 18.976], [6.756, 0.626, 17.195], [8.466, 0.784, 21.235], [1.464, 6.036, 21.233], [3.324, 1.097, 16.956], [4.985, 6.07, 19.082], [8.465, 2.157, 22.705], [1.466, 0.786, 21.236], [3.478, 6.455, 16.948], [8.467, 6.033, 21.233], [10.218, 7.441, 20.751], [6.715, 8.699, 22.332], [3.216, 10.17, 20.945], [8.407, 3.92, 12.844], [10.318, 1.009, 14.866], [10.361, 4.541, 8.969], [3.201, 2.209, 18.747], [9.639, 7.883, 13.541], [3.823, 9.41, 13.507], [5.353, 1.709, 12.586], [0.653, 1.583, 12.966], [10.428, 3.931, 17.563], [1.747, 8.263, 11.274], [8.438, 3.38, 18.929], [1.5, 5.066, 15.946], [6.399, 3.069, 15.413]]}, "run_times": ["melt and quench of 2 cells with the learned potential PET-MAD, 64 runs (157 atoms): 1,957 to 4,808 s each on 4 vCPUs (AMD EPYC, Intel Xeon).", "r²SCAN relaxation, 126 runs (157 atoms): 85 to 944 s each on 16 vCPUs (AMD EPYC, Intel Xeon).", "HSE06 single point, 4 runs (157 atoms): 383 to 562 s each on 16 vCPUs (AMD EPYC)."]}